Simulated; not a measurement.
{"formula": "FeCo4Al", "space_group": "C2/m", "property": "magnetic moments under pressure", "method": {"name": "r²SCAN, from cells of slightly less and more volume with the shape and atoms relaxed, at 0 K", "program": "dft", "known_error": "In our tests of r²SCAN on three strongly magnetic metals, the net moment's fall with pressure was within 12% of the measured one in two of them, but three times too small in YFe₂, and in 29 crystals whose d ln m/d ln V was 1 or more, another meta-GGA found no magnetic order in half, and typically differed by a factor of two in the rest."}, "notes": ["The remaining notes are on the crystal's structure and ground state.", "r²SCAN puts the magnetic metals Cr, Fe and Co too low in energy beside many of their compounds, so one that has been made can seem unstable, most of all where that element is among its competing phases.", "r²SCAN can give a metal moments that are too large, or that the real one lacks, and can choose the wrong order."], "values": {"log_moment_slope_with_log_volume": 0.5, "hydrostatic_bulk_modulus_GPa": 181}, "structure": {"cell": {"a": 8.949, "b": 2.862, "c": 5.634, "beta": 108.23}, "sites": [["Fe", "2a", 0, 0, 0], ["Co", "4i", 0.3307, 0, 0.1587], ["Co", "4i", 0.3286, 0, 0.6692], ["Al", "2c", 0, 0, 0.5]], "relaxed_in": "r²SCAN", "starting_structure": "a calculated one from the Alexandria database"}, "ground_state": {"method": "r²SCAN", "program": "dft", "energy_above_hull_meV_per_atom": 58, "magnetic_order": "ferromagnetic"}, "notes_on_the_results": {"notes": ["With 2% less and more volume (steps of 0.02 in ln V), and the shape and atoms relaxed, in the same magnetic order, the pressure changes by +3.81 and −3.45 GPa, which is a bulk modulus of 181 GPa. Each 1% of volume changes a by 0.29%, b by 0.33% and c by 0.39%, and the angles too.", "The integral of the spin density's size, which is 1.86 μB per atom, changes by −0.98% when squeezed and by +1.01% when stretched, so d ln m/d ln V is 0.50. The net moment changes by −0.082 and +0.088 μB per formula unit."]}, "run_times": {"this_property": ["r²SCAN relaxation in a fixed cell, 9 runs (6 atoms, 1,600 k-points, spin-polarised): from 21 s (1 step) to 41 s (4 steps) on 16 vCPUs (AMD EPYC), summing to 4.9 min."]}}